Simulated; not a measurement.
{"formula": "Mg2Sn", "space_group": "Fm-3m", "property": "relaxed structure and ground state", "method": {"name": "MS2", "program": "VASP 6.6.1", "in_general": "The crystal is relaxed with density functional theory in VASP, a plane-wave PAW code, using MS2, a meta-GGA functional, with spin. DFT starts from a learned potential's guess (PET-MAD or PET-OMat) where that lies near the starting structure, and from the starting structure too where the guess goes far. A few collinear magnetic orders are tried wherever a moment survives, and the relaxation keeps the starting symmetry unless such an order lowers it. All this is at 0 K, for perfectly ordered crystals, without zero-point energy, spin–orbit coupling, a Hubbard U or long-range dispersion forces. VASP gives the energies, forces and stresses, and our own optimiser moves the atoms and the cell, with the stress corrected for the finite cutoff. In our tests, runs on one structure settled in states up to 0.17 eV per atom apart, and volumes were up to 8% too small."}, "values": {"volume_Å3_per_atom": 25.72, "density_g_per_cm3": 3.6, "formation_energy_eV_per_atom": -0.187, "band_gap_eV": 0.0, "magnetic_order": "none"}, "structure": {"cell": {"a": 6.758}, "sites": [["Mg", "8c", 0.25, 0.25, 0.25], ["Sn", "4a", 0, 0, 0]], "relaxed_in": "MS2", "starting_structure": "a measured one from the Crystallography Open Database", "before_relaxation": {"space_group": "Fm-3m", "cell": {"a": 6.759}, "sites": [["Mg", "8c", 0.25, 0.25, 0.25], ["Sn", "4a", 0, 0, 0]]}}, "measured": ["Measured at an unlisted temperature: a = 6.759 Å (Brauer and Tiesler, Zeitschrift für anorganische und allgemeine Chemie 262, 319, 1950; COD 1537878). The relaxed volume is the same."], "notes_on_the_results": {"notes": ["Relaxed Mg₂Sn: space group Fm-3m, 3 atoms in the primitive cell, 25.72 Å³ per atom, 3.60 g/cm³", "Neighbours: Mg has 4 Sn at 2.93 Å and 6 Mg at 3.38 Å. Sn has 8 Mg at 2.93 Å [cube].", "Formation energy: −0.187 eV per atom, from hcp Mg (space group P6_3/mmc) and white Sn (space group I4_1/amd; MS2 puts this form 43 meV per atom lower than grey Sn).", "Magnetism: no moments survive from a start with parallel spins.", "Band gap (MS2): none, as the valence and conduction bands overlap, by at least 0.07 eV. The density of states at the Fermi level, averaged over about 0.1 eV, is 0.05 per eV per atom."]}, "run_times": {"this_calculation": ["VASP, MS2 single point (3 atoms, 4×4×4 k-mesh, spin-polarised, light settings): 50 s on 4 vCPUs (AMD EPYC).", "The learned potential PET-OMat, finite-difference Hessian to precondition DFT's relaxation, 2 runs (3 atoms): 11 to 15 s each on 4 vCPUs (AMD EPYC).", "VASP, MS2 relaxation, 2 runs (3 atoms, 3 steps): 70 s (7×7×7 k-mesh) and 2.4 min (11×11×11 k-mesh) on 4 vCPUs.", "VASP, MS2 single point with band energies (3 atoms, 8×8×8 k-mesh, bands at 259 k-points): 3.3 min on 4 vCPUs (AMD EPYC).", "Together these used 32 vCPU-minutes."]}}